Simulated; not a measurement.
{"formula": "TlCdFeCl5", "space_group": "C2/c", "property": "magnetic ordering temperature, exchange couplings and magnons", "method": {"name": "r²SCAN+U+rVV10 (U = 2.5 eV on Fe) fit to collinear orders' energies, with a classical Monte Carlo", "program": "The DFT code and UppASD 6.0.2", "known_error": "On oxides and fluorides with a U it was mostly too low, and came within a quarter of the measured ordering temperature for 7 of 9 in our first test but only 1 of 11 in a second, where it gave 0.1 to 2 times the measured one, and it was far too high for a ferromagnetic iodide."}, "notes": ["These values belong to the calculated collinear order, which may well not be the real one, and another order would have others.", "The couplings are from the energies of collinear orders, with the relaxed crystal held. 16 runs were made, in cells of up to 32 atoms. The k-meshes have 12 to 24 points.", "The model leaves out anisotropy, which can hold a collinear order against a small gain.", "The Curie–Weiss temperature is much rougher than an ordering temperature, and can have the wrong sign where couplings compete.", "A coupling's neighbours are the number of such pairs that an atom of its first site has, on average.", "With the same couplings, quantum spins S would have mean-field and Curie–Weiss temperatures (S + 1)/S times as large as these classical ones.", "With a U the couplings and magnons may still be too strong. Classical spins order too low, which can hide that in the temperature.", "The values leave out spin–orbit coupling.", "The remaining notes are on the crystal's structure and ground state.", "In our tests on five chlorides and bromides, the gap in r²SCAN with a U was up to 1.5 eV too narrow.", "r²SCAN+U+rVV10 can choose the wrong magnetic order, or give one to a crystal that really has none."], "caution": "Some of these results are doubtful; see the notes after them.", "values": {"neel_temperature_K": null, "mean_field_temperature_K": null, "curie_weiss_temperature_K": -2.1, "model_keeps_the_order": false, "magnon_bandwidth_meV": null, "mean_spins_with_what_they_induce_μB": {"Fe": 4.0}, "chief_couplings": [{"pair": "Fe–Fe", "distance_Å": 6.28, "neighbours": 2, "spins": "parallel", "J_meV": -0.03}, {"pair": "Fe–Fe", "distance_Å": 7.26, "neighbours": 4, "spins": "opposed", "J_meV": -0.09}, {"pair": "Fe–Fe", "distance_Å": 7.52, "neighbours": 2, "spins": "opposed", "J_meV": -0.02}, {"pair": "Fe–Fe", "distance_Å": 8.58, "neighbours": 2, "spins": "parallel", "J_meV": -0.02}, {"pair": "Fe–Fe", "distance_Å": 9.23, "neighbours": 2, "spins": "parallel", "J_meV": -0.02}]}, "structure": {"cell": {"a": 8.58, "b": 11.717, "c": 9.231, "beta": 111}, "sites": [["Tl", "4e", 0, 0.3484, 0.25], ["Cd", "4a", 0, 0, 0], ["Fe", "4e", 0, 0.6815, 0.25], ["Cl", "4e", 0, 0.0841, 0.25], ["Cl", "8f", 0.1178, 0.205, 0.6105], ["Cl", "8f", 0.1832, 0.4266, 0.9513]], "relaxed_in": "r²SCAN+U+rVV10 (U = 2.5 eV on Fe)", "starting_structure": "a calculated one from the Alexandria database"}, "ground_state": {"method": "r²SCAN+U+rVV10", "program": "dft", "energy_above_hull_meV_per_atom": 59, "magnetic_order": "antiferromagnetic", "kind_of_order_is_decided_in_this_method": false}, "notes_on_the_results": {"notes": ["They are fitted to E = −Σ J e·e over pairs of unit vectors, so a positive J favours parallel spins. There are 7 couplings, out to 9.2 Å, which take in those of longer bonds. Of the couplings, 2 are too small to tell from none, and taken as none. The fit has no separate term for one bond within that reach, at 9.20 Å, so its coupling is either missing or taken in by others. The fit misses the energies by 0.02 meV per spin, where those energies span 0.46 meV per spin.", "All of one atom's couplings add up to: Fe +0.27 meV. In such a sum each counts as positive where it favours this order. In the model, parallel spins lie 0.41 meV per spin above this order, with the structure held.", "Cooled in UppASD, the model ends in a spiral or canted state, 0.05 meV per spin below this order. That gain is 26.8% of the cooled state's energy. In that state the Fe–Fe pairs at 6.28 Å that are parallel in this order have a mean cosine of −0.12, and the Fe–Fe pairs at 9.23 Å that are parallel in this order have a mean cosine of −0.97.", "In a classical Monte Carlo (UppASD) the cooled state orders at 0.87 K, against 1.4 K in mean field. Since that state isn't the collinear order that was calculated, neither of its temperatures is given as a value.", "The remaining notes are on the crystal's structure and ground state.", "The magnetic order is undecided, since the lowest states are too close to rank with confidence.", "The gap depends on the order: in r²SCAN+U+rVV10 and on the same k-points, another state, with a net moment of 4.0 μB per formula unit, has a gap that is 0.10 eV narrower."]}, "run_times": {"this_property": ["r²SCAN+U+rVV10 single point, 16 runs (spin-polarised): from 17 s (32 atoms, 12 k-points) to 44 s (32 atoms, 18 k-points) on 16 vCPUs (Intel Xeon), summing to 7.6 min.", "UppASD, classical Heisenberg Monte Carlo temperature scan with the model's ground state (4 spins and 24 couplings per cell, supercells of some thousands of spins): 75 s on 16 vCPUs (AMD EPYC).", "Together these used 2.4 vCPU-hours."]}}